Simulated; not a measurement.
{"formula": "CrICl2", "space_group": "C2/m", "property": "electric field gradients and quadrupole couplings", "method": {"name": "r²SCAN+U+rVV10 (U = 1 eV on Cr)", "program": "dft", "known_error": "In our tests on 74 crystals, none a known magnet or with a U, 83 quadrupole couplings lay typically 10% from the measured ones, but small ones can be far off, and in four salts with nearly degenerate d orbitals Fe's Mössbauer splittings were mostly 1.6 to 3 times too large."}, "notes": ["The gradients are for atoms at rest. Vzz is the tensor's principal value of largest size. A coupling is the size of eQVzz/h, for the isotope's tabulated quadrupole moment Q (Stone, IAEA, INDC(NDS)-0833, 2021).", "Spin–orbit coupling is left out, which can move the gradients at and beside I. In our tests it moved some heavy elements' by next to nothing, and Bi's in Bi₂Se₃ by over half.", "The gradients are those of the magnetic state, whose order, uneven filling of the orbitals or slight distortion can give a site a gradient or an asymmetry that the structure's symmetry forbids. Where it makes a site's atoms differ, the largest is given. An NQR line leaves out the hyperfine field of that order, which would split it.", "The remaining notes are on the crystal's structure and ground state.", "In our tests on five chlorides and bromides, the gap in r²SCAN with a U was up to 1.5 eV too narrow.", "r²SCAN+U+rVV10 can choose the wrong magnetic order, or give one to a crystal that really has none."], "values": {"sites": {"Cr": {"Vzz_1e21_V_per_m2": -0.35, "asymmetry": 0.7, "isotope": "53Cr", "quadrupole_coupling_size_MHz": 1.28, "highest_NQR_line_MHz": 0.693}, "I": {"Vzz_1e21_V_per_m2": -48.0, "asymmetry": 0.19, "isotope": "127I", "quadrupole_coupling_size_MHz": 798, "highest_NQR_line_MHz": 238}, "Cl": {"Vzz_1e21_V_per_m2": -12.2, "asymmetry": 0.43, "Vzz_axis": "at 89° to its shortest bond (to Cr)", "isotope": "35Cl", "quadrupole_coupling_size_MHz": 24.1, "highest_NQR_line_MHz": 12.4}}}, "structure": {"cell": {"a": 6.065, "b": 11.449, "c": 6.239, "beta": 102.55}, "sites": [["Cr", "4g", 0, 0.174, 0], ["I", "4i", 0.22, 0, 0.2552], ["Cl", "8j", 0.2311, 0.3154, 0.2209]], "relaxed_in": "r²SCAN+U+rVV10 (U = 1 eV on Cr)", "starting_structure": "a calculated one, made by putting other elements into a structure from the Materials Project or the Crystallography Open Database and relaxing it with the learned potential PET-OMat"}, "ground_state": {"method": "r²SCAN+U+rVV10", "program": "dft", "energy_above_hull_meV_per_atom": 9, "magnetic_order": "antiferromagnetic"}, "notes_on_the_results": {"notes": ["By Löwdin's projections, Cl's p orbital along the axis of Vzz holds 1.94 electrons, and the two across it 1.75 each on average. These counts move charge from anions to cations, so they compare only between sites with like neighbours, and to about 0.03 electron. In our tests an imbalance of under 0.2 electron followed the gradient poorly."]}, "run_times": {"this_property": ["r²SCAN+U+rVV10 single point with electric field gradients (16 atoms, 96 k-points, spin-polarised): 28 s on 16 vCPUs (Intel Xeon).", "r²SCAN+U+rVV10 single point (16 atoms, 96 k-points, spin-polarised): 44 s on 16 vCPUs (Intel Xeon).", "Together these used 19 vCPU-minutes."]}}